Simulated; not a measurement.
{"formula": "La3Ni2Zn4", "space_group": "C2/m", "property": "plasma frequency and Fermi velocity", "method": {"name": "r²SCAN", "program": "The DFT code and BoltzTraP2 26.3.1", "known_error": "In our tests on 28 metals, its plasma frequencies missed the measured ones by 13% in the median and were mostly too high, most of all in the magnets Fe and FeSn, at 1.7 and 2.6 times the measured."}, "notes": ["BoltzTraP2 interpolated the bands from 6697 irreducible k-points. The sums over the Fermi surface are at 300 K, without spin–orbit coupling. The plasma frequency is Drude's, unscreened. All electrons are taken to have one mean free path λ, which isn't calculated. Correlations that make electrons heavier are left out."], "values": {"plasma_frequency_eV": 3.96, "rms_fermi_velocity_1e5_m_per_s": 4.33, "resistivity_times_mean_free_path_1e-16_ohm_m2": 14.8, "lowest_plasma_frequency_eV": 3.45, "highest_plasma_frequency_eV": 4.42, "resistivity_times_mean_free_path_along_best_axis_1e-16_ohm_m2": 12.4, "resistivity_times_mean_free_path_along_worst_axis_1e-16_ohm_m2": 18.4}, "structure": {"cell": {"a": 11.174, "b": 4.316, "c": 8.473, "beta": 109.17}, "sites": [["La", "2a", 0, 0, 0], ["La", "4i", 0.3243, 0, 0.3475], ["Ni", "4i", 0.3933, 0, 0.7281], ["Zn", "4i", 0.0457, 0, 0.3756], ["Zn", "4i", 0.2803, 0, 0.9404]], "relaxed_in": "r²SCAN", "starting_structure": "a calculated one from the Alexandria database"}, "ground_state": {"method": "r²SCAN", "program": "dft", "energy_above_hull_meV_per_atom": 36, "magnetic_order": "none"}, "notes_on_the_results": {"notes": ["The plasma frequency is 4.42 eV along b, 3.95 at 3° from [10−1] and 3.45 at 13° from [101], with a root mean square of 3.96. On their own k-mesh, these sums have 0.69 states per eV and atom at the Fermi level.", "The resistivity times λ is 12.4 × 10⁻¹⁶ Ω m² along b, 14.9 at 8° from [10−1] and 18.4 at 22° from the normal to the ab plane, with a harmonic mean of 14.8."]}, "run_times": {"this_property": ["r²SCAN single point with band energies, 13 runs (9 atoms, 240 k-points): from 10 s (bands at 134 k-points) to 43 s (bands at 1,674 k-points) on 16 vCPUs (AMD EPYC), summing to 6.2 min.", "BoltzTraP2, band interpolation and Boltzmann transport, 4 runs (9 atoms, 7 bands): from 3 s (134 irreducible k-points) to 22 s (2,341 irreducible k-points) on 4 vCPUs (Intel Xeon), summing to 36 s.", "BoltzTraP2, band interpolation and Boltzmann transport (9 atoms, 7 bands, 6,697 irreducible k-points): 2.8 min on 32 vCPUs (AMD EPYC).", "Together these used 3.2 vCPU-hours."]}}